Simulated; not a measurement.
{"formula": "BiO(IO3)", "space_group": "Pca2_1", "property": "point defect", "of": {"defect": "Zr on Bi's site"}, "method": {"name": "HSE06 supercell at one k-point, with the atoms held where r²SCAN+rVV10 left them after a search in PBEsol, and corrected for its size", "program": "VASP 6.6.1, with our DFT code for the band gap and the permittivities, and pydefect 0.10.1 for the correction"}, "notes": ["Charges from +1 to −1 were calculated, in a supercell of 96 atoms whose images lie 11.4 Å apart. There, at one mean-value k-point, away from Γ, VASP relaxed twelve defect structures with PBEsol, and then, with r²SCAN+rVV10, the best at each charge that the defect held. A relaxation stops, often at its first step in the second functional, once it is predicted to gain under 4 meV more in the first or 8 meV in the second, and that gain is counted. One that runs out of steps may have up to 50 meV left. The size correction (after Kumagai and Oba) uses a static permittivity of 17 to 41 by axis.", "Where Zr has a partly filled d or f shell, its levels are less sure, since its structures and spins come from semilocal functionals, and a hybrid too can misplace such a shell.", "Only the nearest neighbours are listed, so longer bonds may be left out.", "In such a compound of Bi, HSE06's gap may be too wide as well as too narrow, and the levels' depths err with it.", "The remaining notes are on the crystal's structure and ground state.", "Without spin–orbit coupling, a wide gap in r²SCAN+rVV10 of an oxide of Bi is typically within about 10% of the measured edge of absorption.", "With spin–orbit coupling a gap in r²SCAN+rVV10 is usually too narrow, so it needn't be nearer the real one than the gap without."], "values": {"host_band_gap_eV": 3.54, "stable_charges": [1, -1], "transition_levels": [{"charges": "+1/-1", "above_valence_band_eV": 2.41, "below_conduction_band_eV": 1.13}]}, "structure": {"cell": {"a": 5.621, "b": 11.016, "c": 5.702}, "sites": [["Bi", "4a", 0.016, 0.1102, 0], ["I", "4a", 0.0021, 0.368, 0.4776], ["O", "4a", 0.1177, 0.2189, 0.3859], ["O", "4a", 0.1531, 0.7017, 0.227], ["O", "4a", 0.2398, 0.001, 0.7359], ["O", "4a", 0.2418, 0.4315, 0.1342]], "relaxed_in": "r²SCAN+rVV10", "starting_structure": "a measured one from the Crystallography Open Database"}, "ground_state": {"method": "r²SCAN+rVV10", "program": "our DFT code", "energy_above_hull_meV_per_atom": 0, "magnetic_order": "none"}, "notes_on_the_results": {"notes": ["VASP then ran HSE06 on three of the defect's structures and on the perfect cell, with the atoms held. Those are the states that were stable in r²SCAN or might become so, with any other spin that lay lowest in PBEsol but that neither of the two could hold, and the hybrid hasn't tested any other charge. The valence-band top is the perfect cell's highest level, moved by r²SCAN's step from its k-point to the true top, and the gap of 3.5 eV is HSE06's by our DFT code. These values leave out spin–orbit coupling, which narrows the ground state's gap by 0.23 eV.", "As the Fermi level rises through the gap, the defect's charge goes from +1 to −1. (+1/−1) lies 2.41 eV above the valence-band top and 1.13 eV below the conduction-band bottom. It takes more than one electron at once (negative U), and there the charge 0 lies 0.56 eV higher.", "Counting from the valence-band top, the study from r²SCAN+rVV10's energies, in the same gap, has (+1/−1) at 2.32 eV.", "At a charge of +1, it has 7 O at 2.08 to 2.55 Å, where Bi had 7 O at 2.27 to 2.76 Å. At a charge of −1, it has 7 O at 1.95 to 2.44 Å, where Bi had 7 O at 2.27 to 2.76 Å, and one O atom has moved 1.4 Å towards the defect's site."], "on_the_method": {"known_error": "Twenty donors' levels were 0.13 eV from measured ones on average, but the eight deeper than 0.1 eV were 0.3 off and the worst 1.2."}}, "run_times": {"this_property": ["Our DFT code, r²SCAN single point (24 atoms, 24 k-points): 15 s on 4 vCPUs (AMD EPYC).", "Our DFT code, r²SCAN single point (24 atoms, 120 k-points): 10 s on 16 vCPUs (AMD EPYC).", "Our DFT code, r²SCAN single point with band energies, 3 runs (24 atoms, 24 k-points): from 13 s (bands at 48 k-points) to 21 s (bands at 61 k-points) on 16 vCPUs, summing to 54 s.", "Our DFT code, HSE06 single point with band energies (24 atoms, 24 k-points, bands at 4 k-points): 2.8 min on 16 vCPUs (AMD EPYC).", "Our DFT code, r²SCAN single point with band energies (24 atoms, 75 k-points, bands at 4 k-points): 31 s on 4 vCPUs (AMD EPYC).", "Our DFT code, r²SCAN DFPT Γ-point phonons, permittivity and Born charges with their ground state (24 atoms, 24 k-points, further k-points of its own for the field's response): 1.8 min on 16 vCPUs (AMD EPYC).", "Our DFT code, r²SCAN DFPT Γ-point phonons with their ground state (24 atoms, 100 k-points): 3.3 min on 16 vCPUs (AMD EPYC).", "pydefect, finite-size charge corrections, 13 runs: 2 s each on 4 vCPUs (Intel Xeon), summing to 26 s.", "Its runs, timed or not, include those on the perfect crystal, and the semilocal search for the defect's structures."]}}